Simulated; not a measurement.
{"series": "A surface atom takes its neighbour's end group and leaves with two (the surface: Si(100)-(2×1), with one X on each dimer atom; the site: 1; the atom's end groups: X; the atom's bonds to the solid: 3; the dopant: P; the group that moves: X)", "what_changes": "the halogen X", "about": "These values are gathered from the members' own records, and the series may have further members that aren't given here. A pair of members is compared in the methods that have both. The methods disagree on it if two put it in opposite orders, each by more than any stated margin, and it's otherwise too close to tell if one is within that margin. Signs are counted likewise. A percentage is null where the mean size is within the margin. Agreement between methods doesn't show that they're right.", "quantities": [{"quantity": "the largest rise on the whole way from the reactants to the products, any desorption included, in eV", "methods_and_checks": ["Plane-wave PAW DFT on slabs in VASP 6.6.1, with no zero-point terms. A learned potential proposed the structures, r²SCAN+rVV10 converged them, and any other method is a single point on those. Against seven measured activation energies of eliminations from silanes, halodisilanes and germanes in the gas, r²SCAN+rVV10 with zero-point terms was off by 0.18 eV on average (8%), and missed our mark on the changes between like reactions (0.28 eV off, or about 100% of their mean size). On those molecules ωB97M-V (7%) and CCSD(T) (5%) met our marks. Taking SiF₂, SiCl₂, GeCl₂ or GeBr₂ out of a whole dimer on a perfect (100) terrace needed about twice the energy that their measured desorption temperatures imply (2.1 eV or 93% more, for an assumed prefactor of 10¹⁴ per second), which missed our mark, so a real face probably loses them by another route. These checks, and any counts of repeated searches, are from calculations in our DFT code, another code. The quickest 26 of 28 steps that were searched afresh in both codes had the same sort of outcome, though in one a search found only a part of the path. Their r²SCAN+rVV10 barriers and other energies differed by a mean 0.018 eV (under 2%), and by at most 0.05 eV but for two reaction energies (0.13 and 0.28 eV), whose searches probably found different products. The other 2 weren't compared. RPBE has no dispersion term, so can put a state that dispersion binds, as it does a large adsorbed molecule, far too high. The methods' agreement is therefore also counted without it."], "members": [{"member": "F", "note": "Its own record lists a doubt.", "r²SCAN+rVV10": 4.32, "HSE06-D3(BJ)": 4.3, "rev-vdW-DF2": 3.62, "RPBE": 3.31}, {"member": "Cl", "note": "Its own record lists a doubt.", "r²SCAN+rVV10": 4.89, "HSE06-D3(BJ)": 5.04, "rev-vdW-DF2": 4.3, "RPBE": 3.59}], "agreement": {"margin": 0.03, "all methods but RPBE": {"on_each_member's_sign": {"agree": 2, "disagree": 0}, "on_each_pair's_order": {"agree": 1, "disagree": 0}}, "all methods": {"on_each_member's_sign": {"agree": 2, "disagree": 0}, "on_each_pair's_order": {"agree": 1, "disagree": 0}}, "HSE06-D3(BJ) against r²SCAN+rVV10": {"on_each_member's_sign": {"agree": 2, "disagree": 0}, "on_each_pair's_order": {"agree": 1, "disagree": 0}, "mean_difference": 0.065, "mean_absolute_difference_as_percent_of_the_mean_size": 1.8, "mean_absolute_difference_in_changes_between_members_as_percent_of_their_mean_size": 29.8}, "rev-vdW-DF2 against r²SCAN+rVV10": {"on_each_member's_sign": {"agree": 2, "disagree": 0}, "on_each_pair's_order": {"agree": 1, "disagree": 0}, "mean_difference": -0.645, "mean_absolute_difference_as_percent_of_the_mean_size": 14.0, "mean_absolute_difference_in_changes_between_members_as_percent_of_their_mean_size": 19.3}, "RPBE against r²SCAN+rVV10": {"on_each_member's_sign": {"agree": 2, "disagree": 0}, "on_each_pair's_order": {"agree": 1, "disagree": 0}, "mean_difference": -1.16, "mean_absolute_difference_as_percent_of_the_mean_size": 25.1, "mean_absolute_difference_in_changes_between_members_as_percent_of_their_mean_size": 50.9}}}, {"quantity": "the reaction energy, in eV", "methods_and_checks": ["Plane-wave PAW DFT on slabs in VASP 6.6.1, with no zero-point terms. A learned potential proposed the structures, r²SCAN+rVV10 converged them, and any other method is a single point on those. Against seven measured activation energies of eliminations from silanes, halodisilanes and germanes in the gas, r²SCAN+rVV10 with zero-point terms was off by 0.18 eV on average (8%), and missed our mark on the changes between like reactions (0.28 eV off, or about 100% of their mean size). On those molecules ωB97M-V (7%) and CCSD(T) (5%) met our marks. Taking SiF₂, SiCl₂, GeCl₂ or GeBr₂ out of a whole dimer on a perfect (100) terrace needed about twice the energy that their measured desorption temperatures imply (2.1 eV or 93% more, for an assumed prefactor of 10¹⁴ per second), which missed our mark, so a real face probably loses them by another route. These checks, and any counts of repeated searches, are from calculations in our DFT code, another code. The quickest 26 of 28 steps that were searched afresh in both codes had the same sort of outcome, though in one a search found only a part of the path. Their r²SCAN+rVV10 barriers and other energies differed by a mean 0.018 eV (under 2%), and by at most 0.05 eV but for two reaction energies (0.13 and 0.28 eV), whose searches probably found different products. The other 2 weren't compared. RPBE has no dispersion term, so can put a state that dispersion binds, as it does a large adsorbed molecule, far too high. The methods' agreement is therefore also counted without it."], "members": [{"member": "F", "note": "Its own record lists a doubt. It's to the lowest product found. The path's own is +4.32 eV in r²SCAN+rVV10.", "r²SCAN+rVV10": 4.27, "HSE06-D3(BJ)": 4.24, "rev-vdW-DF2": 3.61, "RPBE": 3.09}, {"member": "Cl", "note": "Its own record lists a doubt.", "r²SCAN+rVV10": 4.89, "HSE06-D3(BJ)": 5.04, "rev-vdW-DF2": 4.3, "RPBE": 3.32}], "agreement": {"margin": 0.03, "all methods but RPBE": {"on_each_member's_sign": {"agree": 2, "disagree": 0}, "on_each_pair's_order": {"agree": 1, "disagree": 0}}, "all methods": {"on_each_member's_sign": {"agree": 2, "disagree": 0}, "on_each_pair's_order": {"agree": 1, "disagree": 0}}, "HSE06-D3(BJ) against r²SCAN+rVV10": {"on_each_member's_sign": {"agree": 2, "disagree": 0}, "on_each_pair's_order": {"agree": 1, "disagree": 0}, "mean_difference": 0.06, "mean_absolute_difference_as_percent_of_the_mean_size": 2.0, "mean_absolute_difference_in_changes_between_members_as_percent_of_their_mean_size": 29.0}, "rev-vdW-DF2 against r²SCAN+rVV10": {"on_each_member's_sign": {"agree": 2, "disagree": 0}, "on_each_pair's_order": {"agree": 1, "disagree": 0}, "mean_difference": -0.625, "mean_absolute_difference_as_percent_of_the_mean_size": 13.6, "mean_absolute_difference_in_changes_between_members_as_percent_of_their_mean_size": 11.3}, "RPBE against r²SCAN+rVV10": {"on_each_member's_sign": {"agree": 2, "disagree": 0}, "on_each_pair's_order": {"agree": 1, "disagree": 0}, "mean_difference": -1.37, "mean_absolute_difference_as_percent_of_the_mean_size": 30.0, "mean_absolute_difference_in_changes_between_members_as_percent_of_their_mean_size": 62.9}}}]}